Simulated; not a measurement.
{"formula": "NiPd", "space_group": "Pmma", "property": "plasma frequency and Fermi velocity", "method": {"name": "r²SCAN", "program": "The DFT code and BoltzTraP2 26.3.1", "known_error": "In our tests on 28 metals, its plasma frequencies missed the measured ones by 13% in the median and were mostly too high, most of all in the magnets Fe and FeSn, at 1.7 and 2.6 times the measured."}, "notes": ["BoltzTraP2 interpolated the bands from 600 irreducible k-points. The sums over the Fermi surface are at 300 K, without spin–orbit coupling. The plasma frequency is Drude's, unscreened. All electrons are taken to have one mean free path λ, which isn't calculated. Correlations that make electrons heavier are left out.", "These are the figures of the magnetic order that is given, and can change much with that order.", "The remaining notes are on the crystal's structure and ground state.", "r²SCAN can give a metal moments that are too large, or that the real one lacks, and can choose the wrong order."], "structure": {"cell": {"a": 12.87, "b": 2.704, "c": 4.489}, "sites": [["Ni", "2e", 0.25, 0, 0.0348], ["Ni", "4i", 0.0845, 0, 0.6893], ["Pd", "2f", 0.25, 0.5, 0.5504], ["Pd", "4j", 0.0818, 0.5, 0.1904]], "relaxed_in": "r²SCAN", "starting_structure": "a calculated one from the Alexandria database"}, "values": {"plasma_frequency_eV": 5.39, "rms_fermi_velocity_1e5_m_per_s": 4.12, "resistivity_times_mean_free_path_1e-16_ohm_m2": 9.43, "lowest_plasma_frequency_eV": 4.96, "highest_plasma_frequency_eV": 6.05, "resistivity_times_mean_free_path_along_best_axis_1e-16_ohm_m2": 7.45, "resistivity_times_mean_free_path_along_worst_axis_1e-16_ohm_m2": 11.4, "spin_polarisation_of_current_percent": 48}, "ground_state": {"method": "r²SCAN", "program": "dft", "energy_above_hull_meV_per_atom": 44, "magnetic_order": "ferromagnetic"}, "notes_on_the_results": {"notes": ["The plasma frequency is 6.05 eV along b, 5.09 along a and 4.96 along c, with a root mean square of 5.39.", "The resistivity times λ is 7.45 × 10⁻¹⁶ Ω m² along b, 10.5 along a and 11.4 along c, with a harmonic mean of 9.43.", "The mean plasma frequency is 4.63 eV for the majority spin and 2.75 eV for the minority spin, which add in squares. In these sums the two spins have 0.13 and 0.72 states per eV and atom, with root-mean-square velocities of 9.14 and 2.28 × 10⁵ m/s. With one relaxation time, the current's spin polarisation is 48%, in favour of the majority spin."]}, "run_times": {"this_property": ["r²SCAN single point with band energies, 8 runs (12 atoms, 576 k-points, spin-polarised): from 31 s (bands at 100 k-points) to 52 s (bands at 160 k-points) on 16 vCPUs (AMD EPYC), summing to 5.8 min.", "BoltzTraP2, band interpolation and Boltzmann transport, 3 runs (12 atoms): from 33 s (34 bands, 600 irreducible k-points) to 41 s (35 bands, 100 irreducible k-points) on 4 vCPUs (AMD EPYC), summing to 1.9 min.", "Together these used 99 vCPU-minutes."]}}